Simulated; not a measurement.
{"material": "amorphous Ga₀.₈Sr₀.₂O₁.₄ on GaN", "family": "amorphous insulators on GaN and silicon carbide", "design": {"channel": "GaN", "host": "Ga", "guest": "Sr", "share": 0.2, "nitrogen": 0}, "what": "one cell of amorphous Ga₀.₈Sr₀.₂O₁.₄", "formula": "Ga40Sr10O70", "method": "Quenched from the melt with the learned potential PET-MAD, which also gave the vibrations, and relaxed with its cell in r²SCAN (our DFT code). The gap with vibrations is from one snapshot, so its difference from the gap at rest is noisy. A gap is at Γ. It passes over one filled level for every 20 anions, and up to as many empty ones that are spread over fewer than ten atoms. The optical permittivity is from r²SCAN in VASP.", "check_against_measurements": {"summary": "Barriers for holes were compared with 18 photoemission values from three groups, mostly of simple oxides on GaN. A change of insulator within one group's values was 0.63 eV off, against 1.03 eV for predicting no change, but among the metal oxides alone it was hardly better than predicting no change. Barriers for electrons failed the same check (1.6 eV off, no better than no change), and oxynitrides, the interface's own dipole and the other properties are unchecked.", "properties": {"barrier for holes": {"bar": "missed, with an error in a change of 0.63 eV, where 0.5 was allowed and predicting no change gives 1.03", "least_change_taken_as_resolved": "0.65 eV"}}, "failed": {"barrier for electrons": "an error in a change of 1.63 eV, against a bar of 0.50 and 1.60 for predicting no change"}}, "known_limit": "Against 12 measured cases on GaN and SiC, ten of this method's conduction edges were within about 0.8 eV, as often high as low. MgO's was about 3 eV too low, and that of an oxide of Al and Ti 1.5 eV too high. So a change in the barrier for electrons between insulators was no better than predicting none.", "caveats": ["By our own rule, a cell is partly crystallised if its cations' strongest Bragg peak is over half a perfect crystal's. Glassy ones have 0.15 to 0.4 of it, and some lie between.", "The hybrid's gaps of these glasses can miss those of real films by about 2 eV either way. Silica's is 9.9 eV against a measured 8.9 (Afanas'ev and Stesmans, 2000), and MgO's barriers on GaN are 2.3 eV for holes and 0.1 for electrons, against a measured 1.2 and 2.8 (Supardan and colleagues, 2019)."], "quench_ps": 15.0, "partly_crystallised": false, "density_g_cm3": 4.671, "optical_permittivity_zz": 3.161, "gap_ev": {"r2scan": 3.049, "hse06": 4.166, "dielectric_dependent_pbe0": 5.557, "dielectric_dependent_pbe0_with_vibrations": 5.388}, "cations": {"Ga": {"anions_around": 4.225, "median_bond_angstrom": 1.862}, "Sr": {"anions_around": 6.7, "median_bond_angstrom": 2.617}}, "largest_force_left_ev_angstrom": 0.052, "structure_from_learned_potential": {"lattice_angstrom": [[11.9, 0.0, 0.0], [0.0, 11.9, 0.0], [0.0, 0.0, 11.9]], "sites_fractional": [["Ga", 0.6702, 0.3858, 0.2508], ["O", 0.8026, 0.1169, 0.119], ["Ga", 0.8939, 0.2149, 0.2044], ["O", 0.4259, 0.3902, 0.4717], ["O", 0.5896, 0.7772, 0.4036], ["O", 0.8925, 0.0015, 0.5042], ["O", 0.122, 0.9961, 0.4242], ["Ga", 0.8221, 0.9638, 0.1425], ["O", 0.5997, 0.4499, 0.9584], ["Ga", 0.551, 0.448, 0.5572], ["O", 0.9277, 0.5646, 0.7325], ["Sr", 0.7385, 0.4714, 0.7881], ["O", 0.6849, 0.2684, 0.7937], ["O", 0.1342, 0.7347, 0.2355], ["Ga", 0.692, 0.9042, 0.652], ["O", 0.7531, 0.4403, 0.3702], ["O", 0.2202, 0.0903, 0.2071], ["O", 0.5004, 0.6531, 0.0156], ["O", 0.0505, 0.1719, 0.5937], ["O", 0.1146, 0.4361, 0.5562], ["O", 0.822, 0.6976, 0.3558], ["O", 0.6182, 0.6279, 0.8086], ["O", 0.5569, 0.8115, 0.6358], ["O", 0.831, 0.2236, 0.3541], ["O", 0.262, 0.8704, 0.8371], ["Ga", 0.8261, 0.067, 0.3856], ["Ga", 0.2716, 0.7574, 0.3011], ["O", 0.0956, 0.4982, 0.3225], ["Ga", 0.2968, 0.2088, 0.1402], ["Ga", 0.784, 0.321, 0.465], ["Ga", 0.9714, 0.4472, 0.6425], ["Sr", 0.932, 0.7779, 0.7095], ["Ga", 0.5357, 0.2856, 0.7661], ["O", 0.5179, 0.4317, 0.7151], ["Sr", 0.9939, 0.8441, 0.3337], ["O", 0.5771, 0.5024, 0.2127], ["Ga", 0.3188, 0.1969, 0.6667], ["Ga", 0.4967, 0.5463, 0.8757], ["O", 0.658, 0.0571, 0.6517], ["O", 0.0055, 0.3411, 0.7534], ["O", 0.4624, 0.2341, 0.8922], ["Ga", 0.531, 0.7488, 0.7793], ["Ga", 0.5875, 0.1617, 0.5452], ["O", 0.9229, 0.5216, 0.5044], ["Ga", 0.9371, 0.2205, 0.6889], ["O", 0.0965, 0.2533, 0.3634], ["O", 0.1154, 0.4923, 0.9009], ["O", 0.683, 0.5664, 0.5514], ["Ga", 0.3325, 0.3146, 0.898], ["O", 0.7206, 0.8763, 0.0556], ["Ga", 0.7939, 0.575, 0.4411], ["O", 0.2376, 0.2734, 0.0124], ["O", 0.5344, 0.8655, 0.8735], ["O", 0.2645, 0.2279, 0.5234], ["Ga", 0.2198, 0.9391, 0.7062], ["Ga", 0.0978, 0.5947, 0.196], ["Ga", 0.8518, 0.4867, 0.0894], ["Ga", 0.6765, 0.9123, 0.9127], ["Ga", 0.5816, 0.6897, 0.5358], ["Ga", 0.3715, 0.733, 0.061], ["O", 0.5903, 0.255, 0.2373], ["O", 0.1963, 0.4874, 0.1384], ["Ga", 0.3704, 0.9876, 0.1924], ["Ga", 0.2639, 0.7212, 0.8205], ["Ga", 0.0368, 0.0204, 0.5493], ["O", 0.9251, 0.8477, 0.1366], ["O", 0.0631, 0.711, 0.4971], ["O", 0.297, 0.3118, 0.2682], ["O", 0.3975, 0.8834, 0.0763], ["O", 0.7613, 0.8789, 0.7867], ["O", 0.4032, 0.6551, 0.7887], ["O", 0.3612, 0.4668, 0.9233], ["O", 0.4135, 0.1173, 0.1055], ["O", 0.4628, 0.1452, 0.4252], ["O", 0.2874, 0.867, 0.5856], ["O", 0.8789, 0.1188, 0.7803], ["O", 0.3168, 0.9011, 0.3117], ["O", 0.4705, 0.5851, 0.5331], ["Sr", 0.3115, 0.4999, 0.6554], ["Ga", 0.1317, 0.3605, 0.2485], ["O", 0.0704, 0.9292, 0.6676], ["Sr", 0.5777, 0.808, 0.1889], ["Ga", 0.1077, 0.099, 0.3126], ["Ga", 0.6088, 0.5554, 0.0713], ["O", 0.52, 0.9876, 0.2593], ["O", 0.6518, 0.065, 0.9069], ["Sr", 0.0405, 0.2999, 0.9446], ["Sr", 0.4371, 0.9295, 0.4662], ["O", 0.7778, 0.9339, 0.302], ["O", 0.7875, 0.3592, 0.1487], ["O", 0.7709, 0.8144, 0.5563], ["O", 0.4763, 0.1958, 0.652], ["O", 0.2765, 0.6707, 0.4316], ["O", 0.7542, 0.6154, 0.0836], ["O", 0.0178, 0.3017, 0.1558], ["O", 0.2859, 0.072, 0.7408], ["O", 0.6409, 0.311, 0.5302], ["Ga", 0.9795, 0.5601, 0.8803], ["Ga", 0.5716, 0.1215, 0.3076], ["O", 0.2534, 0.6775, 0.9758], ["O", 0.9348, 0.7036, 0.917], ["Sr", 0.4054, 0.0159, 0.9105], ["O", 0.9604, 0.5937, 0.1291], ["Ga", 0.1203, 0.2833, 0.5125], ["O", 0.2816, 0.3185, 0.7523], ["Ga", 0.727, 0.1188, 0.7842], ["Ga", 0.0648, 0.5617, 0.459], ["Ga", 0.3663, 0.265, 0.4101], ["Ga", 0.7411, 0.8196, 0.4056], ["O", 0.8675, 0.3264, 0.5922], ["O", 0.3775, 0.6888, 0.209], ["O", 0.6685, 0.0884, 0.4281], ["O", 0.1885, 0.6683, 0.6951], ["O", 0.9597, 0.0737, 0.2669], ["Ga", 0.8805, 0.7234, 0.0596], ["Sr", 0.6303, 0.2301, 0.027], ["O", 0.886, 0.4494, 0.945], ["Ga", 0.2326, 0.5226, 0.9914], ["Ga", 0.2063, 0.7416, 0.5545], ["Sr", 0.3997, 0.528, 0.3259]]}, "structure_after_r2scan": {"lattice_angstrom": [[12.43, -0.111, -0.135], [-0.111, 11.541, 0.155], [-0.135, 0.155, 11.863]], "sites_fractional": [["Ga", 0.6664, 0.3907, 0.2595], ["O", 0.7861, 0.1205, 0.1172], ["Ga", 0.8633, 0.2281, 0.204], ["O", 0.4312, 0.3791, 0.4856], ["O", 0.6033, 0.7743, 0.402], ["O", 0.9003, 0.9831, 0.4896], ["O", 0.1148, 0.0077, 0.4028], ["Ga", 0.8086, 0.9642, 0.1382], ["O", 0.6015, 0.4452, 0.9588], ["Ga", 0.5566, 0.4401, 0.5627], ["O", 0.9325, 0.5651, 0.7349], ["Sr", 0.7401, 0.4805, 0.7908], ["O", 0.6843, 0.2723, 0.7985], ["O", 0.1419, 0.7426, 0.2266], ["Ga", 0.6866, 0.9026, 0.6591], ["O", 0.7503, 0.4443, 0.3789], ["O", 0.1405, 0.2054, 0.1823], ["O", 0.511, 0.6496, 0.0175], ["O", 0.0476, 0.1676, 0.5873], ["O", 0.1173, 0.4388, 0.5613], ["O", 0.8307, 0.7046, 0.368], ["O", 0.6134, 0.6319, 0.8083], ["O", 0.5558, 0.8133, 0.63], ["O", 0.8187, 0.2269, 0.3608], ["O", 0.2569, 0.8624, 0.8349], ["Ga", 0.8228, 0.066, 0.385], ["Ga", 0.2742, 0.7551, 0.2955], ["O", 0.088, 0.5047, 0.3185], ["Ga", 0.284, 0.2282, 0.1451], ["Ga", 0.7809, 0.3204, 0.4767], ["Ga", 0.9769, 0.4458, 0.649], ["Sr", 0.9221, 0.7897, 0.7178], ["Ga", 0.5396, 0.2764, 0.7703], ["O", 0.5219, 0.4275, 0.7184], ["Sr", 0.9948, 0.8409, 0.3216], ["O", 0.5834, 0.5138, 0.2148], ["Ga", 0.3278, 0.195, 0.663], ["Ga", 0.5002, 0.5432, 0.8768], ["O", 0.6675, 0.0605, 0.6587], ["O", 0.0175, 0.3312, 0.7548], ["O", 0.4632, 0.2261, 0.8957], ["Ga", 0.5257, 0.752, 0.775], ["Ga", 0.5881, 0.1521, 0.5515], ["O", 0.9287, 0.5191, 0.5079], ["Ga", 0.9447, 0.2115, 0.6888], ["O", 0.0816, 0.2731, 0.3729], ["O", 0.1127, 0.4945, 0.9065], ["O", 0.6988, 0.5639, 0.5666], ["Ga", 0.3427, 0.3145, 0.8898], ["O", 0.7114, 0.8678, 0.058], ["Ga", 0.8013, 0.5764, 0.4534], ["O", 0.2465, 0.3035, 0.0058], ["O", 0.5313, 0.8768, 0.8606], ["O", 0.2655, 0.2208, 0.5198], ["Ga", 0.2147, 0.9389, 0.7045], ["Ga", 0.0995, 0.6, 0.1885], ["Ga", 0.8674, 0.4724, 0.0969], ["Ga", 0.6684, 0.9096, 0.9147], ["Ga", 0.6034, 0.6886, 0.5397], ["Ga", 0.382, 0.7165, 0.0587], ["O", 0.5883, 0.2552, 0.2457], ["O", 0.1824, 0.4772, 0.1396], ["Ga", 0.3896, 0.9724, 0.183], ["Ga", 0.2683, 0.7089, 0.8197], ["Ga", 0.0396, 0.0154, 0.5351], ["O", 0.9151, 0.8555, 0.1294], ["O", 0.076, 0.7125, 0.4824], ["O", 0.3333, 0.304, 0.2741], ["O", 0.4157, 0.8706, 0.0699], ["O", 0.7534, 0.8718, 0.7946], ["O", 0.4053, 0.6551, 0.7848], ["O", 0.3689, 0.4681, 0.9226], ["O", 0.354, 0.1018, 0.102], ["O", 0.4702, 0.1286, 0.4347], ["O", 0.2807, 0.8783, 0.5814], ["O", 0.8797, 0.1127, 0.7834], ["O", 0.3179, 0.9071, 0.3011], ["O", 0.4932, 0.5826, 0.5241], ["Sr", 0.328, 0.5053, 0.6385], ["Ga", 0.0991, 0.3623, 0.2384], ["O", 0.0721, 0.9245, 0.6586], ["Sr", 0.5844, 0.7927, 0.1928], ["Ga", 0.0804, 0.1262, 0.3068], ["Ga", 0.623, 0.5524, 0.0684], ["O", 0.5284, 0.9889, 0.2445], ["O", 0.6632, 0.0674, 0.9129], ["Sr", 0.0421, 0.2967, 0.9525], ["Sr", 0.4348, 0.9046, 0.4661], ["O", 0.7724, 0.9371, 0.297], ["O", 0.7661, 0.3609, 0.1496], ["O", 0.76, 0.8105, 0.5654], ["O", 0.4791, 0.1807, 0.6589], ["O", 0.2936, 0.6811, 0.4359], ["O", 0.7648, 0.6065, 0.0794], ["O", 0.9675, 0.3434, 0.1576], ["O", 0.2748, 0.0766, 0.7452], ["O", 0.6419, 0.3055, 0.5351], ["Ga", 0.9814, 0.5611, 0.8848], ["Ga", 0.576, 0.1157, 0.3173], ["O", 0.2652, 0.6617, 0.9763], ["O", 0.9342, 0.7074, 0.9159], ["Sr", 0.3939, 0.0099, 0.9072], ["O", 0.9627, 0.5991, 0.1299], ["Ga", 0.1285, 0.2849, 0.5187], ["O", 0.2974, 0.3227, 0.7424], ["Ga", 0.7352, 0.1236, 0.7911], ["Ga", 0.0633, 0.5577, 0.4576], ["Ga", 0.3763, 0.2522, 0.4152], ["Ga", 0.7474, 0.8254, 0.4105], ["O", 0.8653, 0.3224, 0.6032], ["O", 0.3749, 0.6807, 0.2103], ["O", 0.6702, 0.0765, 0.4361], ["O", 0.201, 0.6597, 0.6883], ["O", 0.9415, 0.0911, 0.263], ["Ga", 0.8781, 0.7221, 0.0569], ["Sr", 0.6321, 0.2341, 0.0281], ["O", 0.8904, 0.4446, 0.9468], ["Ga", 0.2356, 0.4982, 0.9926], ["Ga", 0.2087, 0.7428, 0.5503], ["Sr", 0.4139, 0.5169, 0.3263]]}, "run_times": ["r²SCAN and HSE06 on the channel's crystal in our DFT code (4 atoms): 11 s on 16 vCPUs (Intel Xeon).", "melt, quench and vibrations of the glass with PET-MAD, 6 runs (120 atoms): 3,420 to 3,560 s each on 4 vCPUs (AMD EPYC).", "r²SCAN relaxation of the glass in our DFT code, 6 runs (120 atoms): 211 to 1,237 s each on 16 vCPUs (AMD EPYC).", "levels of the glass in our DFT code, once with HSE06 and twice with dielectric-dependent PBE0, 6 runs (120 atoms): 498 to 1,607 s each on 16 vCPUs (AMD EPYC, Intel Xeon).", "melt and quench of the insulator on the channel with PET-MAD, 10 runs (297 atoms): 1,267 to 2,185 s each on 16 vCPUs (AMD EPYC).", "r²SCAN relaxation of the stack in our DFT code, 10 runs (387 atoms): 347 to 1,345 s each on 16 vCPUs (AMD EPYC, Intel Xeon)."]}